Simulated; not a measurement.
{"material": "amorphous HfO₂", "defect": "Eu in place of Hf", "method": "These results are calculated by density functional theory, in the hybrid HSE06 unless a key names another functional. The film is modelled by 6 periodic cells, with no surface, which were chosen from 12 for a low energy and a wide gap. First the learned potential PET-MAD-S 1.6 quenched them from the melt at about 70 K/ps, with springs to keep hot anions from pairing. r²SCAN then aged each by keeping whichever of over 100 local disturbances lowered it, and r²SCAN+rVV10 relaxed it to zero stress. Plain r²SCAN then relaxed its atoms once more. Each site is a random Hf atom of a cell. The film only relaxes about the defect, and isn't melted or annealed with it, so an impurity that was there during growth may be bonded otherwise. Our plane-wave PAW DFT code relaxed each charge at fixed volume and spin, first in r²SCAN (500 eV) from distorted starts and from the neighbouring charges' structures, and then in HSE06 (450 eV) from the best of those, at Γ. Spin–orbit coupling and zero-point motion are left out. Charged cells have Kumagai and Oba's correction, and vertical levels that of Gake et al., both in our own code, with the film's dielectric constants from perturbation theory in r²SCAN, at Γ in one to three of its cells.", "known_error": "In our tests, mostly on vacancies, H and main-group guests in oxides and nitrides, a site's thermodynamic level in HSE06 moved by 0.05 eV in VASP at the same structures (root mean square), by 0.2 in a cell four times as large, and by 0.2 with 60% more starts, which moved a mean of six sites by 0.1. Most hardly moved, and a few by 1 eV or more. Those starts moved HSE06's vertical levels by 0.4 eV, and formation energies in both HSE06 and r²SCAN by 0.2, apart from two sites in Si₃N₄. Where we compared them, HSE06's gaps of such cells lay from about 1.5 eV under measured ones (SiO₂ and AlN) to about 1 over (Nb₂O₅), so whether a level near an edge is in a real film's gap isn't settled.", "check_against_measurements": "In HSE06, eleven vertical levels in amorphous oxides were 0.9 eV from measured absorption, photoemission and detrapping energies (root mean square), which misses our bar of 0.6, though an absorption also has the attraction that these leave out. The error in a change was 1.2 eV, against 2.1 for predicting none. HSE06's thermodynamic levels in two silicate glasses failed against redox potentials in melts: under 80% of pairs were in order, and changes were worse than predicting none. A melt compensates each charge and these cells don't, and the errors follow the defect's charge, by about 1 eV for each unit.", "warnings": ["Where a relaxed state has an unpaired hole on the film's anions, its spin was only tried parallel to the 4f shell's."], "definitions": "A level is the Fermi level at which two relaxed charges are equal in energy, whatever barrier lies between them. A vertical level keeps the atoms of its first charge, and has no attraction between electron and hole. Each method's edges are its own highest filled and lowest empty levels of the same cell with nothing added. They can be tail states, and they and the film's own traps can lie on the miscoordinated atoms that a fast quench leaves. U is the level at which a charge gains an electron less that at which it loses one. It is given only at sites where every carrier is on or beside the defect, and the spin on the Eu changes in both steps with no bond between anions made or broken, so its mean needn't be the difference of the mean levels. A carrier counts as spread if under about half of it lies in a sphere of 15 atoms' volume. So small a cell can't hold a shallow, hydrogen-like state. A state with no unpaired electron is spin-restricted. Each method has its own state of each charge, which is the lowest that it found, except that one with a spread carrier has to be 0.7 eV lower to count, and one with a carrier trapped elsewhere 0.5 eV. Charges that weren't tried can be lower, as the film itself can trap further carriers. A bond is any contact within 0.45 Å of the covalent radii's sum that no third atom bridges at over 80°. Formation energies have the Fermi level at the method's own valence edge, and exchange atoms with distorted bcc Eu and hcp Hf. They leave out what the glass itself gained, where undoing the defect shows a gain. If the Eu held all the change, its formal valence would be the charge plus 4. An atom's spin or share is that in its Voronoi cell.", "charges_tried": ["0", "−1", "−2"], "site": "5 of 6", "place_angstrom": [0.79, 0.04, 7.75], "bonds_of_the_Hf_that_was_there_in_r2scan": "O at 2.05, O at 2.06, O at 2.08, O at 2.14, O at 2.16, O at 2.24, O at 2.25 Å", "the_host_cells_atoms_by_number_of_bonds_in_r2scan": {"Hf": {"5": 1, "6": 17, "7": 16, "8": 1, "9": 1}, "O": {"2": 2, "3": 48, "4": 22}}, "structure_before_relaxing_made_from_the_r2scan_host": {"lattice_angstrom": [[11.121, 0.202, -0.323], [0.203, 11.042, -0.149], [-0.323, -0.149, 10.817]], "positions_angstrom": {"Hf1": [4.98, 5.27, 3.17], "Hf2": [10.66, 5.91, 9.07], "Hf3": [10.78, 9.32, 4.62], "Hf4": [8.72, 0.39, 9.89], "Hf5": [2.32, 7.56, 9.04], "Hf6": [1.1, 0.61, 3.82], "Hf7": [5.89, 2.84, 9.09], "Hf8": [9.4, 3.11, 7.99], "Hf9": [2.0, 3.44, 8.98], "Hf10": [10.93, 4.09, 4.29], "Hf11": [3.6, 10.79, 1.56], "Hf12": [7.27, 9.58, 3.83], "Hf13": [7.41, 6.51, 8.43], "Hf14": [3.95, 2.83, 0.96], "Hf15": [3.06, 3.45, 5.33], "Hf16": [5.07, 8.08, 0.46], "Hf17": [4.77, 7.04, 6.09], "Hf18": [9.9, 5.91, 1.85], "Hf19": [1.32, 6.04, 6.31], "Hf20": [1.15, 1.34, 0.29], "Hf21": [9.69, 2.65, 1.61], "Hf22": [2.74, 8.35, 3.7], "Hf23": [10.43, 8.99, 8.41], "Hf24": [6.66, 0.23, 1.15], "Hf25": [2.11, 5.66, 0.87], "Hf26": [8.87, 1.4, 5.24], "Hf27": [3.83, 10.67, 5.91], "Hf28": [7.2, 9.42, 6.94], "Hf29": [5.41, 1.33, 4.02], "Hf30": [8.52, 8.48, 0.38], "Hf31": [6.93, 5.32, 0.62], "Hf32": [4.43, 10.72, 9.2], "Hf33": [6.43, 3.91, 5.71], "Hf34": [0.59, 8.79, 1.26], "Hf35": [8.18, 6.65, 5.09], "O36": [8.67, 4.35, 1.07], "O37": [10.14, 7.97, 1.64], "O38": [5.57, 1.1, 10.1], "O39": [9.6, 5.77, 3.84], "O40": [1.12, 7.64, 5.08], "O41": [0.56, 7.69, 10.29], "O42": [5.56, 6.47, 1.66], "O43": [5.19, 10.17, 0.38], "O44": [9.01, 8.42, 4.2], "O45": [1.25, 2.38, 4.8], "O46": [3.94, 3.25, 9.78], "O47": [5.96, 7.8, 7.59], "O48": [0.91, 9.47, 3.23], "O49": [6.46, 4.76, 9.46], "O50": [1.7, 5.43, 9.55], "O51": [2.92, 0.15, 7.9], "O52": [0.31, 6.98, 7.92], "O53": [10.58, -0.02, 9.11], "O54": [3.12, 10.57, 3.61], "O55": [3.07, 6.75, 7.3], "O56": [9.07, 7.45, 9.44], "O57": [3.5, 6.95, 0.02], "O58": [9.49, 2.67, 3.74], "O59": [3.82, 1.52, 5.39], "O60": [0.0, 3.83, 8.78], "O61": [4.81, 3.33, 3.99], "O62": [5.56, 10.47, 4.6], "O63": [1.73, 7.18, 2.15], "O64": [0.06, 5.55, 0.54], "O65": [4.97, 1.23, 2.02], "O66": [7.13, 9.21, 1.81], "O67": [4.55, 5.03, 5.66], "O68": [10.21, 1.58, 6.78], "O69": [8.44, 3.38, 6.28], "O70": [6.57, 8.01, 5.03], "O71": [6.51, 7.24, 10.26], "O72": [10.36, 2.31, -0.39], "O73": [5.53, 10.49, 7.42], "O74": [10.8, 5.14, 6.0], "O75": [7.87, 2.03, 8.84], "O76": [2.0, 3.34, 0.27], "O77": [7.16, 0.42, 3.14], "O78": [8.53, 7.67, 6.91], "O79": [7.39, 10.06, 10.35], "O80": [1.75, 4.89, 4.66], "O81": [3.7, 8.69, 5.56], "O82": [8.36, -1.0, 8.35], "O83": [6.99, 5.67, 6.59], "O84": [2.42, 1.56, 2.18], "O85": [3.38, 4.58, 2.01], "O86": [4.05, 6.82, 4.01], "O87": [1.18, 1.61, 9.02], "O88": [6.84, 5.29, 4.09], "O89": [5.77, 3.83, 1.31], "O90": [3.92, 8.78, 2.04], "O91": [2.39, 3.99, 7.09], "O92": [8.87, 5.04, 8.53], "O93": [8.27, 1.39, 0.86], "O94": [10.12, 9.84, -0.04], "O95": [8.08, 10.58, 5.48], "O96": [11.11, 1.24, 1.8], "O97": [1.44, 9.28, 8.47], "O98": [1.82, 10.35, 0.72], "O99": [5.49, 3.0, 7.24], "O100": [10.67, 9.74, 6.53], "O101": [1.69, 10.79, 5.66], "O102": [6.91, 2.06, 5.01], "O103": [10.45, 11.26, 4.11], "O104": [3.31, 0.96, -0.1], "O105": [8.13, 6.72, 1.45], "O106": [3.96, 8.71, 9.39], "O107": [11.02, 4.19, 2.27], "Eu108": [0.79, 0.04, 7.75]}}, "gap_in_hse06_ev": 5.72, "gap_in_r2scan_ev": 4.56, "levels": [{"charges": "0/−1", "above_valence_edge_in_hse06_ev": 1.25, "below_conduction_edge_in_hse06_ev": 4.47, "above_valence_edge_in_r2scan_ev": 0.54, "notes_on_hse06": ["Here the spin changes on the atoms beside the Eu, and hardly on the Eu itself."]}, {"charges": "−1/−2", "above_valence_edge_in_hse06_ev": 4.45, "below_conduction_edge_in_hse06_ev": 1.27, "above_valence_edge_in_r2scan_ev": 3.32}], "vertical_levels": [{"from_charge": "0", "to_charge": "−1", "above_valence_edge_in_hse06_ev": 2.66, "below_conduction_edge_in_hse06_ev": 3.05}, {"from_charge": "−1", "to_charge": "0", "above_valence_edge_in_hse06_ev": 0.12, "below_conduction_edge_in_hse06_ev": 5.6}, {"from_charge": "−1", "to_charge": "−2", "above_valence_edge_in_hse06_ev": 5.54, "below_conduction_edge_in_hse06_ev": 0.17}, {"from_charge": "−2", "to_charge": "−1", "above_valence_edge_in_hse06_ev": 3.24, "below_conduction_edge_in_hse06_ev": 2.48}], "states_in_hse06": [{"charge": "0", "unpaired_electrons": 7, "carriers": "on or beside the defect", "lowest_of_the_charges_tried_at_fermi_levels": "below 1.25 eV", "formation_energy_in_r2scan_ev": 4.27, "bonds_of_the_added_Eu": "O at 2.20, O at 2.23, O at 2.28, O at 2.35, O at 2.39, O at 2.45, O at 2.49 Å", "atoms_with_most_spin": [{"atom": "Eu108", "spin": 6.0}, {"atom": "O97", "spin": 0.83, "from_the_added_atom_angstrom": 2.4, "bonds": "Hf at 2.13, Hf at 2.25, Eu at 2.39 Å"}, {"atom": "O100", "spin": 0.1, "from_the_added_atom_angstrom": 2.5, "bonds": "Hf at 1.96, Hf at 1.99, Eu at 2.49 Å"}], "other_minima": [{"uncorrected_energy_over_this_in_hse06_ev": 0.22, "unpaired_electrons": 7}, {"uncorrected_energy_over_this_in_hse06_ev": 0.46, "unpaired_electrons": 7}], "unpaired_electrons_tried_in_either_method": [7], "starts": {"HSE06": 3, "r²SCAN": 9}, "largest_force_ev_per_angstrom": 0.045, "relaxed_positions_of_atoms_that_moved_over_0.15_angstrom": {"Hf3": [10.75, 9.08, 4.39], "Hf8": [9.34, 3.49, 7.54], "Hf10": [10.84, 3.92, 4.32], "Hf12": [7.23, 9.42, 3.84], "Hf13": [7.26, 6.59, 8.48], "Hf23": [10.28, 8.92, 8.18], "Hf26": [8.77, 1.13, 4.86], "Hf33": [6.28, 3.97, 5.7], "Hf35": [8.15, 6.44, 5.21], "O40": [1.12, 7.5, 5.01], "O44": [8.92, 8.22, 4.18], "O47": [5.85, 7.94, 7.69], "O52": [0.23, 6.85, 7.88], "O53": [10.5, -0.2, 8.97], "O58": [9.38, 2.6, 3.6], "O60": [-0.14, 3.81, 8.9], "O67": [4.37, 5.0, 5.53], "O68": [9.88, 1.88, 6.37], "O69": [8.31, 4.32, 5.99], "O72": [10.42, 2.12, -0.34], "O74": [10.85, 4.8, 6.13], "O75": [7.99, 2.26, 8.66], "O77": [7.3, 0.42, 3.23], "O80": [1.64, 4.77, 4.66], "O83": [6.49, 5.8, 6.71], "O92": [8.8, 5.22, 8.49], "O94": [10.11, 9.99, 0.17], "O95": [8.11, 10.41, 5.4], "O97": [1.34, 9.12, 8.15], "O100": [10.64, 9.5, 6.31], "O101": [1.81, 10.67, 5.49], "O102": [6.96, 2.09, 5.21], "O103": [10.51, 11.07, 4.02], "O106": [3.75, 8.77, 9.44], "Eu108": [0.6, 0.26, 7.49]}}, {"charge": "−1", "unpaired_electrons": 6, "carriers": "on or beside the defect", "lowest_of_the_charges_tried_at_fermi_levels": "above 1.25 eV and below 4.45 eV", "formation_energy_in_r2scan_ev": 4.81, "correction_included_in_hse06_ev": 0.1, "bonds_of_the_added_Eu": "O at 2.21, O at 2.22, O at 2.27, O at 2.28, O at 2.31, O at 2.49, O at 2.58 Å", "atoms_with_most_spin": [{"atom": "Eu108", "spin": 6.0}], "unpaired_electrons_tried_in_either_method": [6], "starts": {"HSE06": 1, "r²SCAN": 11}, "largest_force_ev_per_angstrom": 0.023, "relaxed_positions_of_atoms_that_moved_over_0.15_angstrom": {"Hf3": [10.74, 9.08, 4.42], "Hf8": [9.38, 3.5, 7.53], "Hf10": [10.84, 3.9, 4.33], "Hf12": [7.21, 9.42, 3.84], "Hf13": [7.27, 6.57, 8.48], "Hf23": [10.37, 8.94, 8.19], "Hf26": [8.78, 1.12, 4.9], "Hf33": [6.28, 3.97, 5.69], "Hf35": [8.14, 6.44, 5.2], "O39": [9.69, 5.72, 3.97], "O44": [8.91, 8.22, 4.18], "O47": [5.86, 7.92, 7.69], "O52": [0.18, 6.83, 7.87], "O53": [10.48, -0.16, 9.04], "O58": [9.38, 2.58, 3.62], "O60": [-0.13, 3.81, 8.92], "O67": [4.37, 4.99, 5.53], "O68": [9.9, 1.86, 6.38], "O69": [8.31, 4.32, 5.98], "O72": [10.41, 2.15, -0.33], "O74": [10.85, 4.75, 6.16], "O75": [8.0, 2.25, 8.65], "O77": [7.3, 0.41, 3.22], "O78": [8.42, 7.57, 6.95], "O80": [1.63, 4.77, 4.68], "O83": [6.48, 5.78, 6.71], "O92": [8.8, 5.2, 8.5], "O94": [10.1, 9.98, 0.22], "O95": [8.06, 10.42, 5.4], "O97": [1.34, 9.14, 8.31], "O100": [10.55, 9.53, 6.3], "O101": [1.82, 10.69, 5.5], "O102": [6.97, 2.09, 5.2], "O103": [10.49, 11.06, 4.0], "Eu108": [0.67, 0.15, 7.58]}}, {"charge": "−2", "unpaired_electrons": 7, "carriers": "on or beside the defect", "lowest_of_the_charges_tried_at_fermi_levels": "above 4.45 eV", "formation_energy_in_r2scan_ev": 8.13, "correction_included_in_hse06_ev": 0.36, "bonds_of_the_added_Eu": "O at 2.30, O at 2.31, O at 2.48, O at 2.49, O at 2.55, O at 2.56, O at 2.58 Å", "atoms_with_most_spin": [{"atom": "Eu108", "spin": 6.87}], "unpaired_electrons_tried_in_either_method": [7], "starts": {"HSE06": 1, "r²SCAN": 10}, "largest_force_ev_per_angstrom": 0.037, "relaxed_positions_of_atoms_that_moved_over_0.15_angstrom": {"Hf3": [10.77, 9.12, 4.49], "Hf6": [1.2, 0.51, 3.74], "Hf8": [9.35, 3.54, 7.54], "Hf10": [10.76, 3.87, 4.4], "Hf12": [7.22, 9.42, 3.85], "Hf13": [7.25, 6.58, 8.48], "Hf23": [10.52, 9.04, 8.28], "Hf26": [8.73, 1.16, 4.82], "Hf33": [6.24, 3.98, 5.69], "Hf35": [8.13, 6.45, 5.2], "O44": [8.94, 8.25, 4.19], "O45": [1.18, 2.23, 4.84], "O47": [5.89, 7.95, 7.69], "O52": [0.22, 6.85, 7.89], "O54": [3.25, 10.57, 3.47], "O58": [9.3, 2.6, 3.55], "O60": [-0.14, 3.84, 8.89], "O67": [4.34, 4.99, 5.52], "O68": [9.86, 2.1, 6.18], "O69": [8.27, 4.37, 5.99], "O74": [10.81, 4.83, 6.16], "O75": [8.0, 2.26, 8.63], "O77": [7.29, 0.43, 3.22], "O78": [8.38, 7.54, 6.94], "O80": [1.57, 4.74, 4.69], "O83": [6.41, 5.77, 6.75], "O88": [6.71, 5.39, 4.11], "O92": [8.79, 5.23, 8.51], "O94": [10.09, 9.96, 0.22], "O95": [8.07, 10.44, 5.41], "O97": [1.39, 9.16, 8.36], "O100": [10.54, 9.48, 6.35], "O101": [1.85, 10.49, 5.39], "O102": [6.92, 2.1, 5.19], "O103": [10.51, 11.1, 4.05], "Eu108": [0.58, 0.32, 7.4]}}]}